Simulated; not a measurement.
{"formula": "ErCrTeO6", "space_group": "P-31c", "property": "band gap", "method": {"name": "HSE06, without phonons or spin–orbit coupling, but for the values that name the coupling", "program": "our DFT code", "known_error": "In our tests on 44 magnetic insulators of 3d metals, HSE06 missed the measured gap, mostly an edge of absorption, by 0.7 eV on average, and was usually too wide."}, "notes": ["Whether the gap is direct is judged in the zone of the magnetic cell, which is twice as large as the crystal's primitive cell and folds its bands.", "Real 4f levels can lie within the gap, and absorb light below it.", "Excitations within a partly filled d shell can absorb light far below this gap.", "That is with the moments along c, and is only an estimate, since a magnet's band edges may be other states in the two methods.", "The remaining notes are on the crystal's structure and ground state.", "Er is calculated as trivalent, with its 4f electrons held in the core, so their moment and levels are left out. Its PAW file is pslibrary's, regenerated with an added f projector that was set by agreement with VASP.", "The ground state's values with spin–orbit coupling are our DFT code's without it, plus the changes that VASP finds in r²SCAN+U, since our DFT code can't add it with our PAW files that hold 4f electrons in the core.", "r²SCAN+U can choose the wrong magnetic order, or give one to a crystal that really has none."], "caution": "The crystal's structure or ground state is in some doubt; see the notes after the results.", "values": {"band_gap_eV": 4.47, "gap_type": "indirect", "least_direct_gap_eV": 4.67, "band_gap_with_spin_orbit_eV": 4.47, "sizes_of_the_largest_moments_within_atomic_spheres_μB": {"Cr": 2.45}}, "structure": {"cell": {"a": 5.108, "c": 9.597}, "sites": [["Er", "2b", 0, 0, 0], ["Cr", "2c", "1/3", "2/3", 0.25], ["Te", "2d", "2/3", "1/3", 0.25], ["O", "12i", 0.009, 0.3633, 0.639]], "relaxed_in": "r²SCAN+U (U = 1 eV on Cr)", "starting_structure": "a calculated one from the Materials Project"}, "ground_state": {"method": "r²SCAN+U", "program": "our DFT code", "energy_above_hull_meV_per_atom": 0, "band_gap_eV": 3.19, "band_gap_with_spin_orbit_eV": 3.18, "magnetic_order_without_4f_moments": "antiferromagnetic"}, "notes_on_the_results": {"notes": ["Spin–orbit coupling doesn't change the gap in VASP's r²SCAN+U on this structure, and so is taken not to change HSE06's.", "The remaining notes are on the crystal's structure and ground state.", "Learned potentials relaxed some other structures of this formula and put them higher, and DFT didn't calculate them, so one may still be lower."]}, "run_times": {"this_property": ["Our DFT code, HSE06 single point with band energies (36 atoms, 18 k-points, bands at 6 k-points, spin-polarised): 15 min on 16 vCPUs (AMD EPYC)."]}}